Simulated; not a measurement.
{"material": "amorphous SiO₂/largely crystalline HfO₂ with an oxide layer of 50% P and 50% Tc", "family": "dipole layers between amorphous silica and largely crystalline hafnia", "design": {"dopant": "P", "codopant": "Tc", "share": 50}, "added_cations_1e14_per_cm2": {"P": 3.63, "Tc": 3.63}, "method": "Learned potentials made this structure. NEP89 quenched the two films, and PET-MAD relaxed them, and then, with every mass set to 25 u, melted the middle of the stack at 5000 K, held it at 3200 K for 4.5 ps, cooled it to 1400 K in 9 ps and then to 100 K, and relaxed it. r²SCAN at 500 eV (PAW, Γ point, dipole correction) then relaxed it for up to 12 steps, towards 0.12 eV/Å. Atoms tagged 0 stayed where the potentials put them, and those tagged 2 moved as one body. The undoped stacks' and crystalline oxides' values were calculated beforehand in the DFT code, with the same PAW files. A threshold shift is the vacuum step of a blank, which is the same stack with a layer of HfO₂, less this stack's. In trials with P alone, no chain of bonds joined the silica to the hafnia in 3 of 16 cells. The shift of such a cell is that of two separate faces with the oxide between them, and not of a bonded gate stack. In trials with Tc alone, no chain of bonds joined the silica to the hafnia in 8 of 11 cells. The shift of such a cell is that of two separate faces with the oxide between them, and not of a bonded gate stack.", "check_against_measurements": "This method missed its check: for six elements, differences between mean shifts were 0.32 V off, where 0.25 was allowed and predicting no change gives 0.44. That supports a large change's direction, and not its size. The other quantities are unchecked. No measured shift was compared for P. No measured shift was compared for Tc.", "limits": "There is no silicon channel, gate metal or fixed charge, and the layer was put at the interface by hand. The potentials have no explicit long-range electrostatics. PET-MAD's energies favour large dipoles more than r²SCAN's do, so it probably exaggerates differences between layers. The slab's free faces can set its gap. The melt's height is fixed by an assumed volume for each oxide, which the added thickness mostly repeats.", "note": "This is one small glass. Its step scatters from glass to glass by 0.6 to 1.2 V, depending on the layer, so only the mean of many is a prediction. A state's shares are as the DFT code divides it among the atoms, and another division would give other shares.", "zero_of_the_shifts": "The blank only adds HfO₂ to HfO₂, which should shift nothing, yet its vacuum step lies 0.26 ± 0.05 V from that of the stack with no layer, for an unknown cause. So the zero of these shifts is unsure by about that much, and those from the blank were mostly more negative than the measured ones.", "left_out_of_the_mean_because": "the gap was under 0.2 eV", "r2SCAN": {"vacuum_step_hafnia_less_silica_eV": -2.913, "slab_gap_eV": 0.039, "highest_filled_state_shares": {"Si": 0.02, "O": 0.93, "Hf": 0.0, "Tc": 0.03, "P": 0.02}, "lowest_empty_state_shares": {"Si": 0.0, "O": 0.47, "Hf": 0.03, "Tc": 0.5, "P": 0.0}, "threshold_shift_V": 0.771, "largest_force_left_eV_per_angstrom": 2.745, "dopants": {"P": {"effective_coordination_number": 3.94, "oxygen_bond_angstrom": 1.547, "share_of_its_oxygens_on_Si": 0.2, "share_of_its_oxygens_on_Hf": 0.4}, "Tc": {"effective_coordination_number": 4.21, "oxygen_bond_angstrom": 1.765, "share_of_its_oxygens_on_Si": 0.1, "share_of_its_oxygens_on_Hf": 0.5}}, "Si_O_Si_bridges": 46, "oxygens_on_one_Si": 5, "O_O_bonds": 0}, "structure_from_the_learned_potentials": {"cell_angstrom": [10.5, 10.5, 31.0], "elements": "Si Si O O O Si O Si Si O O Si O O Si O O O O O O Si O O Si Si Si Si O O O Si O O O O Si O Si O O O O O Si O O O Si O O Si O Si O O Si O O O Si O Si O O O O O Si O Si O Hf O Hf O O O O O O O O O Hf Hf Hf Hf O O O O O O O Hf Hf Hf O O O O O Hf Hf O O O O Hf O Hf O O O Hf O Hf Hf O Hf O O Hf O O O O Hf Hf Hf O Hf O O O O O Hf O Hf O O O O O O O O O O O O O O O O Tc O Tc O O O O P O P O P O O O O P Tc Tc", "tags": "11010011101110000100101101000010011000100000001101111100010111110011101111111111112121212122211211222122222122221212212212121221212111212111122211111111111111111111111111111111", "positions_angstrom": [[9.045, 5.227, 12.732], [5.74, 7.555, 9.332], [6.332, 1.3, 5.018], [3.993, 4.039, 11.499], [5.314, 8.679, 8.225], [4.929, 1.329, 5.871], [4.774, 1.539, 11.555], [7.97, 3.747, 10.408], [0.892, 10.471, 11.53], [9.841, 3.925, 6.745], [0.495, 3.815, 15.782], [8.701, 1.192, 11.842], [1.417, 3.225, 11.204], [1.359, 10.039, 5.264], [8.41, 9.022, 7.212], [3.289, 8.158, 5.445], [5.456, 6.79, 6.241], [8.481, 5.069, 11.175], [3.045, 9.826, 7.457], [9.927, 9.384, 6.783], [4.526, 6.627, 9.833], [8.284, 3.799, 7.206], [2.897, 1.872, 9.647], [10.118, 0.551, 12.376], [10.483, 0.13, 5.91], [10.146, 7.949, 12.19], [7.74, 1.018, 5.792], [6.879, 6.454, 6.936], [4.402, 2.863, 5.952], [0.426, 1.409, 6.78], [0.625, 0.74, 10.111], [3.821, 6.833, 6.224], [3.861, 0.31, 5.181], [2.794, 4.984, 15.249], [5.674, 9.71, 18.604], [8.003, 7.577, 6.607], [0.567, 2.962, 7.171], [3.082, 6.84, 7.702], [1.329, 2.208, 9.948], [7.867, 2.301, 6.779], [8.279, 9.181, 8.804], [9.19, 0.723, 5.038], [6.716, 6.516, 8.555], [3.444, 5.372, 5.597], [4.472, 10.071, 8.231], [1.948, 3.514, 6.597], [7.797, 1.558, 13.116], [4.224, 10.228, 9.81], [2.856, 9.693, 5.827], [10.23, 6.364, 12.177], [8.91, 2.5, 10.896], [3.455, 5.804, 8.929], [6.46, 8.354, 10.523], [7.198, 2.858, 13.872], [8.104, 3.951, 8.798], [0.556, 2.949, 8.789], [3.469, 4.04, 6.547], [0.856, 8.85, 11.597], [7.447, 10.14, 6.574], [0.509, 6.292, 14.987], [5.223, 3.066, 11.83], [2.456, 0.349, 11.815], [2.437, 4.499, 11.41], [2.089, 5.184, 12.815], [3.98, 4.497, 8.052], [5.157, 0.792, 7.405], [2.333, 5.367, 10.006], [7.836, 0.161, 10.922], [3.583, 0.868, 10.747], [7.414, 4.981, 6.511], [7.867, 9.153, 10.381], [8.858, 8.353, 11.335], [6.108, 3.762, 20.373], [9.507, 5.427, 22.101], [7.748, 6.314, 21.821], [0.671, 10.319, 20.304], [1.125, 5.204, 20.156], [3.785, 4.062, 20.017], [5.848, 2.641, 22.188], [8.801, 2.678, 17.478], [9.488, 6.107, 18.187], [9.523, 2.577, 22.336], [2.471, 9.632, 25.974], [2.492, 5.327, 22.154], [2.469, 2.948, 24.448], [4.397, 1.024, 21.962], [5.969, 8.197, 24.454], [9.481, 9.13, 20.522], [4.22, 6.794, 23.968], [6.185, 0.102, 22.162], [9.471, 9.628, 25.978], [7.719, 9.316, 24.161], [2.469, 1.572, 25.921], [9.419, 1.164, 15.569], [0.81, 7.634, 17.505], [4.222, 0.283, 25.546], [2.332, 9.212, 20.699], [7.881, 1.386, 21.788], [2.47, 6.822, 25.923], [0.72, 9.316, 24.158], [0.722, 6.795, 23.967], [5.71, 5.377, 21.645], [0.719, 4.066, 24.155], [5.97, 2.949, 24.448], [7.721, 0.282, 25.547], [2.467, 4.381, 25.975], [7.718, 6.796, 23.968], [1.942, 2.704, 13.929], [4.218, 1.545, 23.964], [7.72, 5.532, 25.547], [0.722, 1.544, 23.962], [9.47, 2.948, 24.448], [0.788, 7.746, 20.232], [5.971, 4.377, 25.977], [7.742, 7.792, 20.5], [4.219, 5.532, 25.549], [7.721, 1.544, 23.964], [1.957, 6.563, 18.736], [0.72, 5.532, 25.546], [9.47, 6.819, 25.921], [0.591, 1.277, 21.85], [4.22, 4.066, 24.16], [2.463, 7.978, 22.344], [9.47, 8.198, 24.452], [9.603, 7.967, 22.262], [4.223, 9.318, 24.157], [9.47, 1.568, 25.917], [4.721, 1.685, 19.888], [2.471, 8.198, 24.451], [6.291, 9.202, 20.665], [0.721, 0.283, 25.544], [5.804, 7.886, 22.243], [4.155, 6.643, 21.87], [9.478, 0.089, 22.077], [5.969, 9.626, 25.982], [7.851, 10.364, 20.278], [9.47, 4.379, 25.975], [2.442, 0.266, 22.064], [8.402, 4.306, 18.453], [4.304, 9.773, 20.774], [0.592, 6.483, 21.904], [5.971, 1.566, 25.915], [7.72, 4.066, 24.158], [5.967, 6.817, 25.923], [10.256, 4.159, 13.26], [5.756, 6.226, 15.295], [3.409, 7.265, 20.029], [1.156, 2.638, 20.305], [9.198, 7.653, 16.133], [4.546, 1.241, 17.137], [7.289, 2.591, 15.48], [2.895, 10.184, 18.652], [10.007, 8.352, 13.83], [7.74, 5.031, 20.272], [4.526, 4.532, 16.915], [7.65, 2.554, 20.186], [9.236, 8.634, 18.452], [6.119, 5.596, 16.794], [6.428, 3.427, 10.806], [2.309, 3.915, 20.84], [2.15, 4.736, 17.755], [6.399, 4.127, 18.371], [3.32, 6.712, 17.134], [5.649, 3.075, 13.4], [9.78, 7.512, 17.613], [8.639, 6.313, 14.071], [3.143, 5.244, 16.686], [6.162, 6.872, 17.88], [8.267, 1.654, 16.381], [7.769, 5.089, 16.562], [2.619, 2.776, 22.284], [7.892, 4.198, 13.391], [7.422, 0.606, 17.032], [9.789, 7.097, 14.738], [4.457, 0.439, 18.58], [1.22, 4.16, 14.292]]}, "structure_after_r2SCAN": {"cell_angstrom": [10.5, 10.5, 31.0], "elements": "Si Si O O O Si O Si Si O O Si O O Si O O O O O O Si O O Si Si Si Si O O O Si O O O O Si O Si O O O O O Si O O O Si O O Si O Si O O Si O O O Si O Si O O O O O Si O Si O Hf O Hf O O O O O O O O O Hf Hf Hf Hf O O O O O O O Hf Hf Hf O O O O O Hf Hf O O O O Hf O Hf O O O Hf O Hf Hf O Hf O O Hf O O O O Hf Hf Hf O Hf O O O O O Hf O Hf O O O O O O O O O O O O O O O O Tc O Tc O O O O P O P O P O O O O P Tc Tc", "tags": "11010011101110000100101101000010011000100000001101111100010111110011101111111111112121212122211211222122222122221212212212121221212111212111122211111111111111111111111111111111", "positions_angstrom": [[9.214, 5.235, 12.709], [5.743, 7.556, 9.326], [6.332, 1.3, 5.018], [4.072, 4.045, 11.444], [5.314, 8.679, 8.225], [4.929, 1.329, 5.871], [4.784, 1.533, 11.624], [8.034, 3.7, 10.392], [0.946, 10.424, 11.39], [9.841, 3.925, 6.745], [0.679, 4.012, 15.823], [8.774, 1.153, 11.844], [1.464, 3.202, 11.195], [1.359, 10.039, 5.264], [8.41, 9.022, 7.212], [3.289, 8.158, 5.445], [5.456, 6.79, 6.241], [8.554, 4.992, 11.204], [3.045, 9.826, 7.457], [9.927, 9.384, 6.783], [4.532, 6.624, 9.835], [8.284, 3.799, 7.206], [2.96, 1.898, 9.654], [10.196, 0.467, 12.298], [10.483, 0.13, 5.91], [10.31, 7.871, 11.916], [7.74, 1.018, 5.792], [6.879, 6.454, 6.936], [4.402, 2.863, 5.952], [0.426, 1.409, 6.78], [0.684, 0.747, 10.019], [3.821, 6.833, 6.224], [3.861, 0.31, 5.181], [3.157, 4.54, 15.149], [6.266, 9.738, 18.278], [8.003, 7.577, 6.607], [0.567, 2.962, 7.171], [3.082, 6.84, 7.702], [1.381, 2.214, 9.909], [7.867, 2.301, 6.779], [8.279, 9.181, 8.804], [9.19, 0.723, 5.038], [6.716, 6.516, 8.555], [3.444, 5.372, 5.597], [4.472, 10.071, 8.231], [1.948, 3.514, 6.597], [7.979, 1.674, 13.151], [4.285, 10.254, 9.812], [2.856, 9.693, 5.827], [10.42, 6.283, 12.007], [8.962, 2.427, 10.846], [3.466, 5.809, 8.92], [6.465, 8.335, 10.533], [7.298, 2.963, 13.851], [8.104, 3.951, 8.798], [0.556, 2.949, 8.789], [3.469, 4.04, 6.547], [0.916, 8.807, 11.198], [7.447, 10.14, 6.574], [0.958, 6.334, 14.814], [5.28, 3.057, 11.82], [2.482, 0.302, 11.768], [2.505, 4.452, 11.375], [2.212, 5.076, 12.843], [3.98, 4.497, 8.052], [5.157, 0.792, 7.405], [2.346, 5.367, 10.014], [7.864, 0.074, 11.039], [3.628, 0.874, 10.749], [7.414, 4.981, 6.511], [7.888, 9.104, 10.385], [8.885, 8.218, 11.273], [6.769, 3.909, 20.025], [10.133, 5.636, 21.802], [8.362, 6.503, 21.464], [1.332, 10.542, 19.946], [1.676, 5.405, 19.89], [4.4, 4.262, 19.816], [6.449, 2.818, 21.855], [9.125, 2.926, 17.157], [10.51, 6.384, 17.876], [10.211, 2.764, 21.98], [3.124, 9.815, 25.623], [3.145, 5.534, 21.814], [3.121, 3.13, 24.098], [5.094, 1.156, 21.612], [6.621, 8.379, 24.103], [10.149, 9.336, 20.2], [4.872, 6.976, 23.617], [6.884, 0.267, 21.841], [10.123, 9.811, 25.628], [8.371, 9.498, 23.811], [3.121, 1.754, 25.57], [8.959, 0.754, 15.784], [1.531, 8.23, 17.215], [4.874, 0.465, 25.195], [3.02, 9.436, 20.282], [8.555, 1.534, 21.472], [3.122, 7.005, 25.573], [1.372, 9.498, 23.808], [1.375, 6.977, 23.616], [6.376, 5.563, 21.261], [1.372, 4.248, 23.805], [6.622, 3.131, 24.098], [8.373, 0.464, 25.196], [3.119, 4.563, 25.624], [8.37, 6.978, 23.617], [1.871, 2.542, 13.964], [4.871, 1.727, 23.614], [8.372, 5.714, 25.196], [1.374, 1.726, 23.612], [10.122, 3.13, 24.097], [1.394, 7.972, 19.924], [6.623, 4.559, 25.627], [8.404, 7.978, 20.15], [4.871, 5.714, 25.199], [8.373, 1.726, 23.613], [2.392, 6.764, 18.333], [1.373, 5.714, 25.196], [10.122, 7.001, 25.571], [1.268, 1.48, 21.484], [4.872, 4.249, 23.81], [3.13, 8.177, 21.985], [10.122, 8.38, 24.102], [10.225, 8.16, 21.938], [4.875, 9.501, 23.806], [10.122, 1.75, 25.566], [5.346, 1.873, 19.556], [3.123, 8.381, 24.101], [6.962, 9.378, 20.292], [1.373, 0.465, 25.194], [6.492, 8.03, 21.892], [4.791, 6.855, 21.476], [10.17, 0.266, 21.766], [6.621, 9.808, 25.632], [8.519, 10.566, 19.948], [10.123, 4.561, 25.625], [3.108, 0.486, 21.685], [9.096, 4.643, 18.027], [4.986, 9.831, 20.599], [1.218, 6.692, 21.583], [6.623, 1.749, 25.565], [8.373, 4.249, 23.808], [6.619, 7.0, 25.573], [10.358, 4.116, 13.27], [6.092, 6.274, 15.158], [3.931, 7.381, 19.642], [1.861, 2.81, 19.858], [9.822, 7.901, 15.898], [4.996, 1.19, 16.513], [7.311, 2.753, 15.494], [3.747, 10.517, 18.449], [10.438, 8.352, 13.54], [8.452, 5.249, 19.85], [4.99, 4.546, 16.805], [8.305, 2.747, 19.952], [9.8, 8.85, 18.156], [6.499, 5.771, 16.692], [6.501, 3.365, 10.81], [2.839, 4.131, 20.511], [2.639, 4.746, 17.701], [7.017, 4.326, 18.035], [3.59, 6.641, 16.64], [5.754, 3.139, 13.37], [10.53, 7.86, 17.307], [9.045, 6.391, 14.039], [3.556, 5.095, 16.488], [6.135, 7.001, 17.779], [8.18, 1.868, 16.469], [8.291, 5.789, 16.534], [3.154, 3.002, 21.928], [7.999, 4.343, 13.501], [7.202, 1.408, 17.614], [10.272, 7.178, 14.537], [5.312, 0.72, 18.08], [1.351, 4.085, 14.264]]}, "run_times": ["melt and quench of 2 cells with the learned potential PET-MAD, 64 runs (176 atoms): 3,109 to 8,227 s each on 4 vCPUs (AMD EPYC, Intel Xeon).", "r²SCAN relaxation, 126 runs (176 atoms): 161 to 2,006 s each on 16 vCPUs (AMD EPYC, Intel Xeon).", "HSE06 single point, 3 runs (176 atoms): 823 to 1,023 s each on 16 vCPUs (AMD EPYC)."]}